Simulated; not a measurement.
{"formula": "Dy2Ti2O7", "space_group": "Fd-3m", "property": "relaxed structure and formation energy", "method": {"name": "r²SCAN", "program": "our DFT code", "known_error": "On compounds of trivalent lanthanides with 4f in the core in our tests, it missed measured volumes by 1.5% and five formation enthalpies by 0.1 eV per atom on average. Its competing phases and elements may have used any of our builds. Put on one zero, their energies agreed within 0.13 meV per atom in nine of ten, but about one magnetic run in fifty ended in another state."}, "notes": ["A learned potential took the relaxation's first steps, and DFT finished it. No distortion of lower symmetry was looked for, except any that an order of spins or orbitals brings, so the crystal may be unstable against one.", "The hull is built from a list of measured and predicted phases of these elements, in the same method. Most of those were relaxed by a learned potential and then loosely by DFT, which in a few left the potential's cell as it was.", "A label such as O1 counts that element's sites, in the structure's order.", "A real form can lie above another if it is made at high pressure or temperature. DFT can also misrank two forms, as r²SCAN puts rutile above anatase, and hcp Co above bcc.", "Dy is calculated as trivalent, with its 4f electrons held in the core, so their moment and levels are left out. Its PAW file is pslibrary's, regenerated with an added f projector that was set by agreement with VASP.", "Holding 4f in the core leaves false steps in formation energy from one lanthanide to the next. In our tests against measurement, and relative to La₂O₃, the sesquioxides in plain r²SCAN are bound too weakly by 0.4 eV for each Pr, 0.25 for Nd and 0.1 for Sm, and too strongly by up to 0.1 for Tb to Er and 0.2 for Tm. Gd's and Lu's, with 4f in the valence, are 0.15 and 0.2 too weak on that scale. The steps are smaller in alloys. The energy above the hull mostly cancels these steps. A frozen 4f shell overstates the lanthanides' contraction. In our r²SCAN tests against measured cells, insulators' volumes were typically 2% too large with Pr or Nd and 1 to 2% too small with Dy to Tm, against 0.5% too large with Y, La or Lu.", "The gap in r²SCAN is usually too narrow, but the 4f levels that are left out, above all Pr's and Tb's, can really lie inside a wide gap, and make the real one narrower still."], "values": {"formation_energy_eV_per_atom": -3.666, "energy_above_hull_meV_per_atom": 14, "band_gap_eV": 3.27, "gap_is_direct": false, "least_direct_gap_eV": 3.28, "density_g_per_cm3": 6.9, "volume_Å3_per_atom": 11.66, "magnetic_order_without_4f_moments": "none", "dimensions_of_bonding": 3, "is_polar": false, "nearest_neighbours_Å": {"Ti–O": 1.96, "Dy–O": 2.18}, "neighbours": {"Dy": "8 O (2 at 2.18 and 6 at 2.47 Å, the nearest two 180° apart)", "Ti": "6 O at 1.96 Å [TiO₆ octahedron, angles 83 to 97°]", "O1": "4 Dy at 2.18 Å", "O2": "2 Ti at 1.96 Å (131° apart) and 2 Dy at 2.47 Å"}, "shortest_distances_of_other_pairs_Å": {"Dy–Dy": 3.57, "Dy–Ti": 3.57, "Ti–Ti": 3.57}, "lowest_mixture_of_other_formulas": [{"formula": "Dy2Ti4O11", "space_group": "C2/c", "share_of_atoms": 0.515, "formation_energy_eV_per_atom": -3.55, "structure_is_by_analogy": true}, {"formula": "Dy2TiO5", "space_group": "Pnma", "share_of_atoms": 0.485, "formation_energy_eV_per_atom": -3.772, "structure_is_from": "the Materials Project"}], "energy_above_that_mixture_meV_per_atom": -8}, "measured": ["Measurements find no magnetic order (a disordered spin ice; quoted by Gardner et al., arXiv:0906.3661, 2009). The calculation holds the 4f electrons of Dy in the core, and so leaves out their moments.", "The measured bulk modulus is 197 GPa, at room temperature, by resonant ultrasound spectroscopy, on a single crystal (Luan, thesis, 2011).", "The measured elastic constants are C₁₁ = 346.7 GPa, C₁₂ = 122.1 GPa and C₄₄ = 97.4 GPa, at room temperature, by resonant ultrasound spectroscopy, on a single crystal (Luan, thesis, 2011).", "Measured: density 6870 kg/m³.", "Measured: density 6870 kg/m³, or 6.87 g/cm³."], "structure": {"origin_choice": 2, "cell": {"a": 10.085}, "sites": [["Dy", "16c", 0, 0, 0], ["Ti", "16d", 0.5, 0.5, 0.5], ["O", "8a", 0.125, 0.125, 0.125], ["O", "48f", 0.4199, 0.125, 0.125]], "relaxed_in": "r²SCAN", "before_relaxation": {"source": "a calculated one from the Materials Project", "space_group": "Fd-3m", "origin_choice": 2, "cell": {"a": 10.094}, "sites": [["Dy", "16c", 0, 0, 0], ["Ti", "16d", 0.5, 0.5, 0.5], ["O", "8a", 0.125, 0.125, 0.125], ["O", "48f", 0.4198, 0.125, 0.125]]}}, "notes_on_the_results": {"notes": ["Through its 8 O, Dy shares edges with 6 Dy and 6 Ti. Through its 6 O, Ti shares edges with 6 Dy, and corners with 6 Ti (Ti–O–Ti 131°).", "The formation energy is relative to hcp Dy (taken without spin, though weak 5d moments would lower that metal by about 20 meV per atom in r²SCAN with 4f frozen), ω-Ti (lower in r²SCAN than its usual form) and O₂ molecules.", "The crystal lies 14 meV per atom above another structure of this formula, one from the Materials Project in space group P2_1. That structure has a formation energy of −3.680 eV per atom and 11.6 Å³ per atom, and is listed with 44 atoms in its primitive cell. On its own mesh of k-points, that structure's gap is 3.5 eV in r²SCAN.", "The relaxed crystal is itself among the listed phases, one from the Materials Project, and the Materials Project or the COD lists a sample in its space group.", "No moments survive from a start with parallel spins.", "The band gap is indirect, from X to Γ. The least direct gap lies at Γ."]}, "run_times": {"relaxation_and_ground_state": ["The learned potential PET-OMat, first guess at the structure, which DFT may not use (22 atoms): 9 s on 4 vCPUs (Intel Xeon).", "Our DFT code, r²SCAN single point, 2 runs (22 atoms): 13 s (4×4×4 k-mesh, spin-polarised) and 15 s (6×6×6 k-mesh) on 4 vCPUs (AMD EPYC).", "Our DFT code, r²SCAN relaxation (22 atoms, 4×4×4 k-mesh, 5 steps): 15 s on 4 vCPUs (AMD EPYC).", "Our DFT code, r²SCAN single point with band energies, 2 runs (22 atoms, 4×4×4 k-mesh): 9 s (bands at 5 k-points) and 10 s (bands at 20 k-points) on 4 vCPUs (AMD EPYC).", "Together these used 4.7 vCPU-minutes."]}}